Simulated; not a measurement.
{"formula": "Cs2Pt3Se4", "space_group": "Fmmm", "property": "phonon spectrum", "method": {"name": "harmonic phonons by finite displacements in r²SCAN+rVV10", "program": "The DFT code for the forces and phonopy 4.13 for the dynamical matrices, with our own scripts for the force constants, their interpolation and the sums", "known_error": "In our tests of r²SCAN on insulators without moments, the highest optical frequency at Γ, without any longitudinal shift, was typically 1.3% from the measured one (91 crystals) and the entropy at 298 K 1.2% (62), with nine in ten within about 6 and 4%, but one soft polar mode was 30% too low. Those tests had phonopy's usual interpolation, and not this one, which hasn't been tested against measurement. It's least sure for the softest sound waves, which it can make too stiff or too soft, and so for the displacements, above all in layers, chains or molecules."}, "notes": ["The force constants are from frozen waves at 5 distinct wavevectors, on a superlattice that is at least 13 Å across. One further wave was calculated apart, and the interpolation doesn't use it.", "The LO–TO splitting is from Born charges and ε∞ found by perturbation theory with r²SCAN.", "The sums over the modes are given whether or not the crystal survives to each temperature, and leave out anharmonicity and thermal expansion.", "An instability between the calculated wavevectors could be missed, as could a weak one to a uniform strain.", "The Debye temperature is that of a Debye spectrum with the same mean frequency, and can lie far from the usual one, which rests on the sound waves.", "Wavevectors q are in the reciprocal axes of the conventional cell. After ≡ comes the shortest equivalent one.", "The values leave out spin–orbit coupling.", "The remaining notes are on the crystal's structure and ground state.", "The gap in r²SCAN+rVV10 is typically 20 to 30% too narrow, by our tests."], "values": {"has_imaginary_modes": false, "highest_frequency_cm-1": 239, "optical_frequencies_at_gamma_cm-1": [52, 53, 58, 59, 61, 65, 68, 86, 88, 98, 98, 134, 163, 164, 183, 183, 183, 184, 192, 201, 207, 210, 225, 239], "frequencies_at_zone_boundary_cm-1": {"q = (0, 0, 1)": [12, 21, 31, 49, 54, 54, 60, 61, 66, 69, 86, 88, 98, 99, 135, 163, 163, 183, 183, 183, 185, 197, 200, 209, 210, 227, 238], "q = (0, 1, 0)": [31, 45, 46, 49, 52, 54, 58, 62, 67, 75, 77, 77, 78, 81, 119, 167, 175, 181, 184, 190, 197, 203, 204, 210, 211, 229, 233], "q = (1, 0, 0) ≡ (0, 1, 1)": [31, 38, 45, 49, 56, 56, 57, 58, 61, 75, 75, 78, 79, 80, 119, 168, 177, 178, 184, 190, 198, 204, 204, 208, 210, 228, 231], "q = (1/2, 1/2, 1/2)": [33, 39, 47, 50, 53, 54, 56, 61, 64, 76, 78, 78, 78, 82, 114, 168, 175, 179, 185, 190, 201, 201, 206, 208, 208, 229, 231]}, "dispersion_cm-1": {"(ζ, 0, 0)": {"ζ = 0": [0, 0, 0, 52, 53, 59, 60, 65, 67, 68, 86, 88, 98, 98, 134, 163, 164, 183, 183, 183, 184, 192, 201, 207, 213, 225, 239], "ζ = 1/2*": [30, 31, 47, 53, 56, 58, 58, 60, 61, 65, 77, 78, 79, 96, 109, 170, 173, 179, 185, 192, 200, 201, 204, 208, 210, 228, 232], "ζ = 1": [31, 38, 45, 49, 56, 56, 57, 58, 61, 75, 75, 78, 79, 80, 119, 168, 177, 178, 184, 190, 198, 204, 204, 208, 210, 228, 231]}, "(0, ζ, 0)": {"ζ = 0": [0, 0, 0, 52, 53, 59, 59, 61, 68, 74, 86, 88, 98, 98, 134, 163, 164, 183, 183, 183, 184, 192, 201, 210, 212, 225, 239], "ζ = 1/2*": [19, 20, 42, 47, 55, 56, 58, 65, 67, 70, 77, 84, 91, 95, 126, 165, 169, 183, 184, 186, 193, 194, 203, 210, 212, 227, 236], "ζ = 1": [31, 45, 46, 49, 52, 54, 58, 62, 67, 75, 77, 77, 78, 81, 119, 167, 175, 181, 184, 190, 197, 203, 204, 210, 211, 229, 233]}, "(0, 0, ζ)": {"ζ = 0": [0, 0, 0, 53, 59, 59, 61, 62, 65, 68, 86, 88, 98, 98, 134, 163, 164, 183, 183, 183, 184, 197, 201, 207, 210, 225, 239], "ζ = 1/2*": [7, 14, 22, 53, 53, 58, 60, 64, 64, 69, 87, 88, 98, 99, 135, 163, 164, 183, 183, 184, 185, 197, 201, 208, 210, 226, 239], "ζ = 1": [12, 21, 31, 49, 54, 54, 60, 61, 66, 69, 86, 88, 98, 99, 135, 163, 163, 183, 183, 183, 185, 197, 200, 209, 210, 227, 238]}}, "density_of_states": {"bin_width_cm-1": 20, "percent_of_modes": [1, 6, 18, 16, 10, 2, 1, 0, 9, 15, 14, 7]}, "mean_frequency_cm-1": 124, "mean_frequency_by_element_cm-1": {"Cs": 57, "Pt": 111, "Se": 167}, "debye_temperature_of_the_mean_frequency_K": 237, "widest_gap_cm-1": 28, "branch_groups": [{"branches": 15, "range_cm-1": [0, 135], "kinetic_energy_percent": {"Pt": 41, "Cs": 40, "Se": 19}}, {"branches": 10, "range_cm-1": [163, 213], "kinetic_energy_percent": {"Se": 76, "Pt": 24}}, {"branches": 2, "range_cm-1": [225, 239], "kinetic_energy_percent": {"Se": 78, "Pt": 22}}], "zero_point_energy_meV_per_atom": 23.0, "vibrational_free_energy_meV_per_atom": {"50 K": 21, "100 K": 14, "200 K": -14, "298 K": -54, "600 K": -219, "1000 K": -498}, "vibrational_entropy_J_per_K_mol_atoms": {"50 K": 8.7, "100 K": 19.3, "200 K": 33.9, "298 K": 43.3, "600 K": 60.4, "1000 K": 73.1}, "isochoric_heat_capacity_J_per_K_mol_atoms": {"50 K": 11.7, "100 K": 18.7, "200 K": 23.0, "298 K": 24.0, "600 K": 24.7, "1000 K": 24.9}, "isochoric_specific_heat_at_298_K_J_per_g_K": 0.185, "mean_on_site_force_constant_N_per_m": {"Cs": 26, "Pt": 191, "Se": 145}, "rms_displacement_along_one_axis_at_298_K_Å": {"Cs": 0.153, "Pt": 0.122, "Se": 0.129}, "rms_displacement_along_one_axis_at_0_K_Å": {"Cs": 0.049, "Pt": 0.035, "Se": 0.043}, "rms_displacement_by_axis_at_298_K_Å": {"Cs": {"a": 0.156, "b": 0.15, "c": 0.154}, "Pt": {"a": 0.12, "b": 0.106, "c": 0.138}, "Se": {"a": 0.133, "b": 0.12, "c": 0.134}}}, "structure": {"cell": {"a": 6.613, "b": 11.379, "c": 13.627}, "sites": [["Cs", "8i", 0, 0, 0.3525], ["Pt", "4a", 0, 0, 0], ["Pt", "8e", 0.25, 0.25, 0], ["Se", "16m", 0, 0.1674, 0.1157]], "relaxed_in": "r²SCAN+rVV10", "starting_structure": "a calculated one from the Materials Project"}, "ground_state": {"method": "r²SCAN+rVV10", "program": "dft", "energy_above_hull_meV_per_atom": 0, "magnetic_order": "none"}, "notes_on_the_results": {"notes": ["For the interpolation, each force constant, apart from the dipoles' part, which is summed by Ewald's method, is shared among its pair's periodic images, with weights that fall as the seventh power of their distance, and the shares are then adjusted to meet Born and Huang's conditions of rotational invariance and zero stress. That leaves the modes at the superlattice's own wavevectors as they were calculated.", "Calculated apart, the lowest mode is 12 cm⁻¹ at q = (1/4, 0, 0), where the interpolation gives 9.", "The optical frequencies at Γ are without the shift of the longitudinal modes, which takes none above the highest.", "The zone's boundary is listed only where a wave doubles the cell. The softest mode there has 56% of its kinetic energy on Pt, 30% on Se and 15% on Cs, and moves the atoms mostly along a.", "The dispersion's lines are in the reciprocal axes of the conventional cell, and run from Γ up to the wave that doubles the primitive cell. A point with * is interpolated, which is least sure for the lowest branches, and can make a real mode imaginary, or an imaginary one real. At ζ = 0 the longitudinal modes have their shift for that direction."]}, "run_times": {"this_property": ["r²SCAN+rVV10 single point (9 atoms, 128 k-points): 19 s on 4 vCPUs (AMD EPYC).", "r²SCAN+rVV10 single point, 47 runs: from 12 s (9 atoms, 128 k-points) to 2.9 min (72 atoms, 16 k-points) on 16 vCPUs (AMD EPYC), summing to 27 min.", "r²SCAN DFPT permittivity and Born charges with their ground state (9 atoms, 63 k-points, 243-point k-mesh for the density and further k-points of its own for the field's response): 55 s on 16 vCPUs (AMD EPYC).", "phonopy, phonon spectrum and thermal properties from given force constants (9 atoms): 3 s on 4 vCPUs (AMD EPYC).", "phonopy, phonon spectrum and thermal properties from given force constants (9 atoms): 14 s on 1 vCPU (Intel Xeon).", "phonopy, phonon density of states from given force constants (9 atoms): 5 s on 1 vCPU (Intel Xeon).", "phonopy, phonon dispersion from given force constants (9 atoms): 1 s on 1 vCPU (Intel Xeon).", "Together these used 7.5 vCPU-hours."]}}